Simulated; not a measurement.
{"formula": "Pb(OH)I", "space_group": "Pnma", "property": "point defect", "of": {"defect": "H vacancy"}, "method": {"name": "r²SCAN supercell at one k-point, searched from several starting structures in PBEsol, corrected for its size, and set against HSE06's band edges", "program": "VASP 6.6.1, with our DFT code for the band edges and the permittivity, and pydefect 0.10.1 for the correction"}, "notes": ["Only the nearest neighbours are listed, so longer bonds may be left out. In such a compound of Pb, HSE06's gap may be too wide as well as too narrow, and the levels' depths err with it. The edges' error also passes into the formation energies of charged states, and of those with a shallow or localised carrier.", "The remaining notes are on the crystal's structure and ground state.", "The gap in r²SCAN is typically 20 to 30% too narrow, by our tests.", "With spin–orbit coupling a gap in r²SCAN is usually too narrow, so it needn't be nearer the real one than the gap without."], "caution": "Some of these results are doubtful; see the notes after them.", "structure": {"cell": {"a": 7.913, "b": 4.233, "c": 10.558}, "sites": [["Pb", "4c", 0.1803, 0.25, 0.0794], ["O", "4c", 0.3858, 0.25, 0.4656], ["H", "4c", 0.3145, 0.25, 0.3911], ["I", "4c", 0.4483, 0.25, 0.819]], "relaxed_in": "r²SCAN", "starting_structure": "a calculated one from the Materials Project"}, "values": {"host_band_gap_eV": 3.68, "stable_charges": [1, -1], "further_charges_may_be_stable": true, "transition_levels": [{"charges": "+1/-1", "above_valence_band_eV": 0.57, "below_conduction_band_eV": 3.11}], "formation_energy_with_fermi_level_at_valence_band_top_eV": {"+1": 1.08, "-1": 2.23}, "formation_energy_with_fermi_level_in_mid_gap_eV": 0.39, "growth_for_these_energies": {"chemical_potentials_from_elements_at_0_K_eV": {"H": -0.71}, "in_equilibrium_with": ["H₂ gas at 1000 K and 1 bar", "solid Pb₃O₂(OH)I (structure by analogy)"]}, "opposite_growth": {"chemical_potentials_from_elements_at_0_K_eV": {"H": -0.57}, "in_equilibrium_with": ["I₂ gas at 1000 K and 1 bar", "solid Pb₃O₂(OH)I (structure by analogy)"], "adds_to_formation_energy_eV": 0.14}}, "ground_state": {"method": "r²SCAN", "program": "our DFT code", "energy_above_hull_meV_per_atom": 0, "magnetic_order": "none"}, "notes_on_the_results": {"notes": ["Charges from +3 to −3 were calculated, in a supercell of 64 atoms whose images lie 11.6 Å apart. There, at one mean-value k-point, away from Γ, VASP relaxed about 31 defect structures with PBEsol, and then, with r²SCAN, the best at each charge that the defect held. A relaxation stops, often at its first step in the second functional, once it is predicted to gain under 4 meV more in the first or 8 meV in the second, and that gain is counted. One that runs out of steps may have up to 50 meV left. The size correction (after Kumagai and Oba) uses a static permittivity of 16 to 40 by axis.", "Aligned by the mean electrostatic potential, HSE06's valence-band top lies 0.34 eV below r²SCAN's, and its conduction-band bottom 0.11 eV above r²SCAN's, whose gap is 3.23 eV with the supercell's settings. These values leave out spin–orbit coupling, which narrows the ground state's gap by 0.61 eV. Unless it is said below, a deep level stays put while those edges move, so its depth changes by that edge's shift.", "The level (+1/−1) takes more than one electron at once, but there the charge 0 lies 0.06 eV higher with its hole self-trapped (and its self-interaction taken out), so near that a negative U isn't shown.", "At a charge of −1, its nearest O (at first 0.97 Å away) moves about 0.1 Å outwards. At a charge of +1, one I atom nearby moves 1.2 Å towards the site, and then has 1 O at 1.97 Å. At a charge of +3, one I atom nearby moves 2.5 Å, into the empty site, and then has 1 O at 1.91 Å.", "By these energies the crystal can't form from H₂, I₂ and O₂ at 1000 K and 1 bar (−0.71 eV for H, −1.06 eV for I and −1.10 eV for O), so the growth that needs the least of those gases is taken, whether or not it is the best.", "The following capture's numbers are only for information, and aren't settled, since one of its two states is never stable. At a charge of 0 the defect can capture an electron from the conduction-band bottom, which frees 3.17 eV. The atoms then move, and give 1.25 eV to phonons, so the emission peaks at 1.92 eV. Of that relaxation, 0.24 eV is the correction for the cell's size, mostly for the ions' polarisation beyond it. The motion and its forces are only those within the cell. By the forces that set off that motion, the phonons' mean energy is 25 meV, and so the Huang–Rhys factor is 51. That makes the band 0.41 eV wide at half its height in the cold, and 0.62 eV at 300 K. The two states' parabolas cross 0.73 eV up, which is the classical barrier to capture without light. Any error in HSE06's gap passes into these energies. This capture is at the level (0/−1), 0.51 eV above the valence-band top and 3.17 eV below the conduction-band bottom. That isn't among the levels above, since the state at a charge of 0 misses being stable by 0.06 eV where it comes nearest. In that state the hole traps itself. 53% of its orbital is on one O, with 38% on one I nearby. The O's 3 bonds to Pb, of 2.20 to 2.25 Å, lengthen by between 0.09 and 0.12 Å. The O moves 0.43 Å relative to those neighbours. Of the atoms that hold it, one I and one O close from 3.74 to 2.86 Å. Stiff modes rule the phonons' mean energy, so the Huang–Rhys factor is a lower bound. In our tests in GaN, this method's emission peaks were 0.15 to 0.9 eV too low.", "These further numbers aren't settled. A state at a charge of +2 isn't counted, since this method can't put a further, loosely held hole on the same footing as the trapped first one. If it is counted, then by r²SCAN's own states, at +3, +2, +1, 0 and −1, without the trapped one, the metastable (+3/+2) lies 0.37 eV above the valence-band top.", "At a charge of +3, but for the move of the valence-band top to HSE06's, holes are bound hardly more deeply than in the perfect crystal, if at all, and may lie on the host. So that charge isn't counted. Whether a charge more positive than +1 is stable isn't known, since that turns on an energy that this method can't give.", "These numbers aren't settled, and are only for information. With the Fermi level at the valence-band top, the formation energy came out at 0.56 eV at a charge of +3. Counted from the valence-band top, the runs put the level (+3/+1) at 0.26 eV.", "With the Fermi level at the valence-band top, the formation energy is 1.72 eV at a charge of 0. By these runs that charge is never stable.", "With the Fermi level less than 1.45 eV below the conduction-band bottom its energy is below zero, so it would form until it had pushed the Fermi level back.", "At positive charges the search also started with the atom that has lost its H bonded to a neighbouring one. Where that left a charge with several likely forms, r²SCAN relaxed each, and chose among them. A lower form that none of the starts leads to isn't ruled out."], "on_the_method": {"known_error": "This sort of defect wasn't checked systematically, but donors' levels deeper than 0.1 eV were 0.4 eV from measured ones on average, and anion vacancies' 0.6 eV; formation energies were 0.5 eV off for Schottky and Frenkel pairs, nearly all in halides, and a like calculation of neutral oxygen vacancies was 0.8 eV off."}}, "run_times": {"this_property": ["Our DFT code, r²SCAN single point, 2 runs (16 atoms): 11 s (36 k-points) and 21 s (120 k-points) on 4 vCPUs (AMD EPYC).", "Our DFT code, HSE06 single point with band energies (16 atoms, 20 k-points, bands at 7 k-points): 1.8 min on 16 vCPUs (AMD EPYC).", "Our DFT code, r²SCAN single point with band energies (16 atoms, 72 k-points, bands at 4 k-points): 24 s on 4 vCPUs (Intel Xeon).", "Our DFT code, r²SCAN DFPT Γ-point phonons, permittivity and Born charges with their ground state (16 atoms, 36 k-points, further k-points of its own for the field's response): 91 s on 16 vCPUs (Intel Xeon).", "Our DFT code, r²SCAN DFPT Γ-point phonons with their ground state (16 atoms, 120 k-points): 77 s on 16 vCPUs (Intel Xeon).", "pydefect, finite-size charge corrections, 45 runs: 2 to 7 s each on 4 vCPUs, summing to 2.5 min.", "Its runs, timed or not, include those on the perfect crystal, and any on an element, but not those behind its hull of competing phases."]}}